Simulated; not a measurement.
{"formula": "Sr2Ta2O7", "space_group": "Cmc2_1", "property": "elastic stiffness", "method": {"name": "r²SCAN, from the stresses under strains of about 1% with the atoms relaxed, at 0 K", "program": "dft", "known_error": "In our tests of r²SCAN on semiconductors and insulators without moments, the bulk modulus was typically 6% from the measured one (167 crystals), and the shear modulus 4%, mostly too high (57)."}, "notes": ["The constants are the independent ones, in Voigt's notation, with x along a and y in the plane of a and b.", "The first three moduli are a polycrystal's, as Hill's means of Reuss's and Voigt's bounds, and they give the sound speeds and the Debye temperature. The hydrostatic bulk modulus is a single crystal's, in the limit of zero pressure. The minimum conductivity is Cahill's estimate of what vibrations alone would carry in the same solid fully disordered, at high temperature, and isn't the crystal's.", "An elastically stable crystal can still have unstable vibrations.", "The values leave out spin–orbit coupling.", "The remaining notes are on the crystal's structure and ground state.", "In a wide-gap oxide of Ti, V, Nb, Ta, Mo or W, the gap in r²SCAN is typically 0 to 15% below the measured edge of absorption, by our tests."], "structure": {"cell": {"a": 3.959, "b": 27.291, "c": 5.7}, "sites": [["Sr", "4a", 0, 0.0533, 0], ["Sr", "4a", 0, 0.2133, 0.4835], ["Ta", "4a", 0, 0.3402, 0.4918], ["Ta", "4a", 0, 0.4449, 0.9975], ["O", "4a", 0, 0.0471, 0.501], ["O", "4a", 0, 0.1494, 0.9979], ["O", "4a", 0, 0.292, 0.7231], ["O", "4a", 0, 0.2954, 0.2468], ["O", "4a", 0, 0.3985, 0.7515], ["O", "4a", 0, 0.403, 0.267], ["O", "4a", 0, 0.4978, 0.7411]], "relaxed_in": "r²SCAN", "starting_structure": "a calculated one from the Materials Project"}, "values": {"bulk_modulus_GPa": 125, "shear_modulus_GPa": 74.9, "young_modulus_GPa": 187, "poisson_ratio": 0.25, "elastically_stable": true, "elastic_constants_GPa": {"C11": 361, "C12": 72.9, "C13": 111, "C22": 155, "C23": 47.8, "C33": 247, "C44": 44.1, "C55": 106, "C66": 71.0}, "density_g_per_cm3": 7.0, "hydrostatic_bulk_modulus_GPa": 114, "bulk_modulus_bounds_GPa": [114, 136], "shear_modulus_bounds_GPa": [70.1, 79.7], "universal_anisotropy_index": 0.88, "bulk_over_shear_modulus": 1.67, "young_moduli_along_x_y_z_GPa": [292, 137, 208], "linear_compressibilities_along_x_y_z_per_TPa": [0.91, 5.22, 2.63], "longitudinal_sound_speed_km_per_s": 5.67, "transverse_sound_speed_km_per_s": 3.27, "mean_sound_speed_km_per_s": 3.63, "debye_temperature_K": 449, "minimum_lattice_thermal_conductivity_W_per_m_K": 1.2}, "ground_state": {"method": "r²SCAN", "program": "dft", "energy_above_hull_meV_per_atom": 0, "magnetic_order": "none"}, "run_times": {"this_property": ["r²SCAN relaxation in a fixed cell for the elastic constants, 7 runs (22 atoms, 80 k-points): from 11 s (1 step) to 3.0 min (9 steps) on 16 vCPUs (AMD EPYC), summing to 12 min."]}}